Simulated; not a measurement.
{"formula": "CrTiO4(SO4)", "space_group": "P1", "property": "elastic stiffness", "method": {"name": "r²SCAN, from the stresses under strains of about 1% with the atoms relaxed, at 0 K", "program": "dft", "known_error": "In our tests of r²SCAN on semiconductors and insulators without moments, the bulk modulus was typically 6% from the measured one (167 crystals), and the shear modulus 4%, mostly too high (57)."}, "notes": ["The constants are the independent ones, in Voigt's notation, with x along a and y in the plane of a and b.", "The first three moduli are a polycrystal's, as Hill's means of Reuss's and Voigt's bounds, and they give the sound speeds and the Debye temperature. The hydrostatic bulk modulus is a single crystal's, in the limit of zero pressure. The minimum conductivity is Cahill's estimate of what vibrations alone would carry in the same solid fully disordered, at high temperature, and isn't the crystal's.", "An elastically stable crystal can still have unstable vibrations.", "The remaining notes are on the crystal's structure and ground state.", "The gap in r²SCAN is typically 20 to 30% too narrow, by our tests."], "caution": "The crystal's structure or ground state is in some doubt; see the notes after the results.", "values": {"bulk_modulus_GPa": 34.1, "shear_modulus_GPa": 18.8, "young_modulus_GPa": 47.6, "poisson_ratio": 0.27, "elastically_stable": true, "elastic_constants_GPa": {"C11": 57.6, "C12": 18.2, "C13": 28.3, "C22": 51.6, "C23": 28.0, "C33": 49.5, "C44": 28.2, "C55": 26.5, "C66": 20.8, "C14": -6.9, "C15": 0.6, "C16": 1.7, "C24": 3.5, "C25": -0.6, "C26": -1.0, "C34": -2.2, "C35": -1.4, "C36": 0.9, "C45": 0.4, "C46": 1.8, "C56": -7.5}, "density_g_per_cm3": 2.66, "hydrostatic_bulk_modulus_GPa": 33.9, "bulk_modulus_bounds_GPa": [33.9, 34.2], "shear_modulus_bounds_GPa": [16.9, 20.7], "universal_anisotropy_index": 1.1, "bulk_over_shear_modulus": 1.81, "young_moduli_along_x_y_z_GPa": [39.7, 34.5, 27.5], "linear_compressibilities_along_x_y_z_per_TPa": [9.99, 11.3, 8.21], "longitudinal_sound_speed_km_per_s": 4.71, "transverse_sound_speed_km_per_s": 2.66, "mean_sound_speed_km_per_s": 2.96, "debye_temperature_K": 359, "minimum_lattice_thermal_conductivity_W_per_m_K": 0.93}, "structure": {"cell": {"a": 8.6, "b": 8.631, "c": 8.843, "alpha": 116.55, "beta": 91.44, "gamma": 119.31}, "sites": [["Cr", "1a", 0, 0, 0], ["Cr", "1a", 0.0614, 0.5901, 0.4978], ["Cr", "1a", 0.7589, 0.0004, 0.478], ["Ti", "1a", 0.1661, 0.0854, 0.6657], ["Ti", "1a", 0.3738, 0.4878, 0.3043], ["Ti", "1a", 0.8637, 0.4965, 0.8261], ["S", "1a", 0.2373, 0.5316, 0.9768], ["S", "1a", 0.4891, 0.2998, 0.5007], ["S", "1a", 0.5379, 0.2879, -0.0092], ["O", "1a", 0.0024, 0.5693, 0.669], ["O", "1a", 0.0512, 0.9905, 0.8185], ["O", "1a", 0.0905, 0.579, 0.9769], ["O", "1a", 0.1627, 0.8374, 0.5483], ["O", "1a", 0.1946, 0.1839, 0.1741], ["O", "1a", 0.1596, 0.3351, 0.8001], ["O", "1a", 0.213, 0.5217, 0.4423], ["O", "1a", 0.2288, 0.4764, 0.1163], ["O", "1a", 0.3015, 0.1954, 0.5271], ["O", "1a", 0.4071, 0.2446, 0.8403], ["O", "1a", 0.4183, 0.6977, 0.0061], ["O", "1a", 0.5111, 0.154, 0.3601], ["O", "1a", 0.4998, 0.4633, 0.4716], ["O", "1a", 0.4916, 0.1042, -0.0129], ["O", "1a", 0.5389, 0.4474, 0.1574], ["O", "1a", 0.5481, 0.7795, 0.4173], ["O", "1a", 0.6358, 0.4229, 0.6757], ["O", "1a", 0.7286, 0.4015, 0.973], ["O", "1a", 0.7795, 0.0466, 0.3266], ["O", "1a", 0.7911, 0.2039, 0.6609], ["O", "1a", 0.8503, 0.0527, 0.0241], ["O", "1a", 0.8818, 0.4502, 0.3359], ["O", "1a", 0.914, 0.7632, 0.9726], ["O", "1a", 0.9273, 0.9637, 0.5144]], "relaxed_in": "r²SCAN", "starting_structure": "a calculated one from the Materials Project"}, "ground_state": {"method": "r²SCAN", "program": "dft", "energy_above_hull_meV_per_atom": 26, "magnetic_order": "none"}, "notes_on_the_results": {"notes": ["The remaining notes are on the crystal's structure and ground state.", "The crystal's relaxation moved far from the starting structure."]}, "run_times": {"this_property": ["r²SCAN relaxation in a fixed cell for the elastic constants, 13 runs (33 atoms, 48 k-points): from 64 s (5 steps) to 3.3 min (9 steps) on 16 vCPUs, summing to 22 min."]}}